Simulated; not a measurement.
{"material": "ZrPt₃ on 6H-SiC(0001)", "family": "contacts to silicon carbide", "design": {"semiconductor": "6H-SiC", "face": "(0001)", "contact": "ZrPt3"}, "name": "ZrPt₃ on 6H-SiC(0001)", "semiconductor": "6H-SiC", "semiconductor_face": "(0001)", "contact": "ZrPt3", "contact_structure": "relaxed from COD 1522858", "contact_space_group": "Pm-3m", "spin": "none, so any magnetic order is left out", "terminating_element": null, "segregated_element": null, "method": "Periodic cells of alternating semiconductor and contact, each with two interfaces and its own orientation of the contact, which takes the strain. The learned potential PET-MAD chose each cell's endings and arrangement. Our DFT code then relaxed all but the semiconductor's middle in r²SCAN (PAW, 480 eV). A barrier joins r²SCAN's Fermi level to the bulk's HSE06 band edges through the electrostatic potential in that middle, with spin–orbit coupling in the valence edge. It is the named face's, and the interface energy is the mean of that face's and the opposite one's. The interface energy is against the bulk semiconductor and the strained contact, whose strain energy is the learned potential's, at the chemical potentials given, which are in the middle of any range that is left free, and against the pure element for any added atoms. That with no reservoir has each cell at the potentials that favour it least, of those that the two crystals allow. A relaxation has settled once its forces are under 0.12 eV/Å and the next step promises under 0.03 eV, or once they are under 0.35 eV/Å and two steps have gained under 0.03 eV.", "check_against_measurements": {"summary": "This method failed its comparison with measurements on such contacts. Against 8 published barriers of cleanly laid or reacted contacts on bare 6H-SiC, it was 0.39 eV off (root mean square), and 0.18 eV too high on average. Seven more, on oxygen-covered 3C-SiC, were 0.71 eV too low. Over all 15, the difference between two contacts was 0.51 eV off, which is worse than the 0.41 eV of predicting none, and had the right sign in only 12 of 23 pairs that differ by 0.2 eV or more. Most compounds, and interface energies, are unchecked. The calculated gaps are 0.11 to 0.14 eV under the measured ones in Hara's thesis (Kyoto University). So these values are this method's, and aren't known to be a real contact's.", "properties": {}}, "notes": ["on this polar face the barrier is rough, as the potential's slope in the semiconductor's middle is followed in a straight line to the face", "every interface is clean and at 0 K; the search lets the outer 3 to 4 Å of each crystal mix, which for a reactive metal can take up most or all of the contact, as that may be only 11 Å thick", "the search is short and can miss the lowest arrangement, and the barriers have no image lowering or band bending", "the k-mesh is shifted to leave out the zone's centre, so states at a band's very edge aren't sampled; a negative barrier means that the Fermi level lies in the band, and its size is rough", "VASP supplied the band edges' small steps from the k-mesh to the true extrema, and the spin–orbit shift", "the search could add or remove outer atoms, so the element that meets the contact needn't be the one that usually ends this face"], "electron_barrier_eV": 1.73, "hole_barrier_eV": 1.18, "hse06_band_gap_eV": 2.91, "interface_energy_J_per_m2": 1.29, "interface_energy_with_no_reservoir_J_per_m2": 2.21, "values_are": "means over the cells", "cells_without_a_result": 0, "barrier_standard_error_eV": 0.19, "barrier_standard_error_is": "from the 0.27 eV by which such a contact's cells usually scatter", "chemical_potentials_against_the_elements_eV": {"Si": -0.36, "C": -0.36, "Zr": -2.22, "Pt": -0.74}, "cells": [{"contact_face": "(110)", "contact_strains_percent": [2.0, -6.3], "area_angstrom2": 65.6, "formula": "C64Pt42Si72Zr12", "electron_barrier_eV": 1.89, "hole_barrier_eV": 1.02, "interface_energy_J_per_m2": 1.43, "rough_electron_barrier_at_the_opposite_face_eV": 0.85, "k_mesh": [6, 2, 1], "largest_force_eV_per_angstrom": 0.043, "relaxation_settled": true, "thickest_mixed_layer_angstrom": 0.0, "contact_atoms": 54, "contact_atoms_over_3.6_angstrom_from_the_semiconductors": 36, "structure_from_the_learned_potential": {"lattice_angstrom": [[0.0, 5.329, 0.0], [-12.307, 0.0, 0.0], [-2.003, 0.955, 35.599]], "species": ["Pt", "Pt", "Pt", "Pt", "Pt", "Pt", "Pt", "Zr", "Pt", "Pt", "Zr", "Zr", "Pt", "Pt", "Pt", "Pt", "Pt", "Pt", "Si", "Si", "Si", "Si", "Si", "Si", "Si", "Si", "C", "C", "C", "C", "C", "C", "C", "C", "Si", "Si", "Si", "Si", "Si", "Si", "Si", "Si", "C", "C", "C", "C", "C", "C", "C", "C", "Si", "Si", "Si", "Si", "Si", "Si", "Si", "Si", "C", "C", "C", "C", "C", "C", "C", "C", "Si", "Si", "Si", "Si", "Si", "Si", "Si", "Si", "C", "C", "C", "C", "C", "C", "C", "C", "Si", "Si", "Si", "Si", "Si", "Si", "Si", "Si", "C", "C", "C", "C", "C", "C", "C", "C", "Si", "Si", "Si", "Si", "Si", "Si", "Si", "Si", "C", "C", "C", "C", "C", "C", "C", "C", "Si", "Si", "Si", "Si", "Si", "Si", "Si", "Si", "C", "C", "C", "C", "C", "C", "C", "C", "Si", "Si", "Si", "Si", "Si", "Si", "Si", "Si", "C", "C", "C", "C", "C", "C", "C", "C", "Si", "Si", "Si", "Si", "Si", "Si", "Si", "Si", "Pt", "Pt", "Pt", "Pt", "Pt", "Pt", "Zr", "Zr", "Zr", "Pt", "Pt", "Pt", "Pt", "Pt", "Pt", "Pt", "Pt", "Pt", "Pt", "Pt", "Pt", "Zr", "Zr", "Zr", "Pt", "Pt", "Pt", "Pt", "Pt", "Pt", "Pt", "Pt", "Pt", "Zr", "Zr", "Zr"], "cartesian_positions_angstrom": [[-4.429, 3.373, -14.388], [-4.423, 0.695, -14.35], [-0.313, 0.75, -14.307], [-8.515, 0.771, -14.224], [-0.298, 3.417, -14.239], [-8.508, 3.459, -14.185], [-2.406, 2.031, -13.018], [-2.407, 4.633, -12.992], [-6.419, 2.064, -13.022], [-10.553, 2.136, -12.889], [-6.398, 4.708, -12.852], [-10.65, 4.877, -12.808], [-4.47, 3.199, -11.417], [-0.159, 3.385, -11.263], [-4.169, 0.601, -11.232], [-8.086, 0.934, -11.205], [-8.852, 3.537, -11.149], [-1.289, 0.749, -10.925], [-6.1, 1.659, -9.992], [-10.752, 4.309, -9.846], [-2.856, 2.117, -9.783], [-1.711, 4.201, -9.67], [-9.593, 1.757, -9.662], [-7.432, 4.564, -9.659], [-5.116, 4.508, -9.662], [-11.894, 1.64, -9.657], [-6.147, 1.788, -7.988], [-10.773, 4.412, -7.909], [-3.065, 1.788, -7.908], [-4.634, 4.451, -7.866], [-9.236, 1.778, -7.831], [-7.712, 4.474, -7.826], [-1.535, 4.42, -7.825], [-12.28, 1.765, -7.818], [-7.681, 2.666, -7.278], [-4.617, 2.663, -7.279], [-3.085, 0.01, -7.266], [-12.302, 5.311, -7.234], [-9.253, 5.327, -7.228], [-6.164, 0.037, -7.218], [-1.528, 2.642, -7.212], [-10.764, 2.664, -7.185], [-9.243, -0.004, -5.343], [-10.766, 2.671, -5.316], [-6.156, 5.346, -5.341], [-7.682, 2.662, -5.371], [-3.081, 5.331, -5.365], [-4.619, 2.663, -5.373], [0.004, -0.01, -5.344], [-1.538, 2.653, -5.333], [-10.771, 4.442, -4.7], [0.002, 1.769, -4.708], [-7.694, 4.44, -4.721], [-9.223, 1.776, -4.715], [-4.616, 4.442, -4.724], [-6.152, 1.785, -4.714], [-1.542, 4.437, -4.719], [-3.082, 1.774, -4.719], [-10.768, 4.441, -2.831], [0.0, 1.776, -2.831], [-7.692, 4.441, -2.831], [-9.23, 1.776, -2.831], [-4.615, 4.441, -2.831], [-6.153, 1.776, -2.831], [-1.538, 4.441, -2.831], [-3.077, 1.776, -2.831], [0.0, 3.553, -2.204], [-1.538, 0.888, -2.204], [-9.23, 3.553, -2.204], [-10.768, 0.888, -2.204], [-6.153, 3.553, -2.204], [-7.692, 0.888, -2.204], [-3.077, 3.553, -2.204], [-4.615, 0.888, -2.204], [0.0, 3.553, -0.317], [-1.538, 0.888, -0.317], [-9.23, 3.553, -0.317], [-10.768, 0.888, -0.317], [-6.153, 3.553, -0.317], [-7.692, 0.888, -0.317], [-3.077, 3.553, -0.317], [-4.615, 0.888, -0.317], [-9.23, 0.0, 0.314], [-10.768, 2.664, 0.314], [-6.153, 5.329, 0.314], [-7.692, 2.664, 0.314], [-3.077, 5.329, 0.314], [-4.615, 2.664, 0.314], [0.0, 0.0, 0.314], [-1.538, 2.664, 0.314], [-9.23, 0.0, 2.206], [-10.768, 2.664, 2.206], [-6.153, 5.329, 2.206], [-7.692, 2.664, 2.206], [-3.077, 5.329, 2.206], [-4.615, 2.664, 2.206], [0.0, 0.0, 2.206], [-1.538, 2.664, 2.206], [0.0, 3.553, 2.831], [-1.538, 0.888, 2.831], [-9.23, 3.553, 2.831], [-10.768, 0.888, 2.831], [-6.153, 3.553, 2.831], [-7.692, 0.888, 2.831], [-3.077, 3.553, 2.831], [-4.615, 0.888, 2.831], [-0.002, 3.553, 4.723], [-1.542, 0.884, 4.721], [-9.232, 3.554, 4.716], [-10.768, 0.891, 4.712], [-6.153, 3.556, 4.715], [-7.688, 0.889, 4.716], [-3.073, 3.549, 4.723], [-4.614, 0.889, 4.724], [-10.769, 4.449, 5.346], [-0.004, 1.771, 5.342], [-7.695, 4.44, 5.343], [-9.226, 1.774, 5.339], [-4.611, 4.437, 5.347], [-6.152, 1.784, 5.348], [-1.539, 4.439, 5.363], [-3.076, 1.774, 5.363], [-12.31, 1.766, 7.222], [-9.226, 1.771, 7.219], [-4.612, 4.435, 7.23], [-7.695, 4.438, 7.225], [-10.769, 4.456, 7.234], [-6.153, 1.792, 7.237], [-1.544, 4.44, 7.261], [-3.073, 1.775, 7.262], [-10.77, 2.666, 7.81], [-6.152, 0.005, 7.822], [-7.706, 2.666, 7.874], [-1.519, 2.657, 7.886], [-9.219, 5.331, 7.877], [-0.006, 5.329, 7.892], [-3.094, 5.324, 7.895], [-4.61, 2.669, 7.894], [-10.766, 2.67, 9.648], [-6.157, 0.02, 9.671], [-1.483, 2.642, 9.781], [-7.732, 2.659, 9.785], [-9.198, 5.321, 9.796], [-3.128, 5.315, 9.801], [-4.606, 2.662, 9.814], [-0.01, 5.314, 9.815], [-10.748, 4.402, 10.382], [-6.178, 1.77, 10.396], [-7.614, 4.433, 10.417], [-9.315, 1.775, 10.42], [-12.199, 1.761, 10.444], [-4.718, 4.434, 10.453], [-1.581, 4.41, 10.443], [-3.03, 1.776, 10.448], [-10.576, 1.621, 12.506], [-6.382, 4.441, 12.514], [-2.246, 4.397, 12.678], [-2.387, 1.672, 12.685], [-10.568, 4.359, 12.682], [-6.388, 1.693, 12.69], [-8.47, 3.033, 13.814], [-4.365, 3.002, 13.877], [-0.287, 3.059, 13.893], [-8.482, 0.366, 14.046], [-0.268, 0.408, 14.112], [-4.364, 0.318, 14.119], [-10.51, 1.709, 15.474], [-6.444, 4.354, 15.476], [-10.524, 4.354, 15.513], [-6.429, 1.706, 15.508], [-2.317, 1.707, 15.538], [-2.308, 4.355, 15.548], [-8.486, 3.03, 16.914], [-0.252, 3.035, 16.955], [-4.372, 3.029, 16.924], [-8.48, 0.366, 16.879], [-0.257, 0.37, 16.905], [-4.376, 0.363, 16.894], [-6.434, 1.691, 18.381], [-10.534, 1.701, 18.407], [-2.298, 1.697, 18.402], [-6.43, 4.356, 18.366], [-10.53, 4.371, 18.423], [-2.295, 4.362, 18.431], [-8.496, 0.367, 19.853], [-0.249, 0.375, 19.902], [-4.355, 0.361, 19.805], [-8.508, 3.029, 19.793], [-0.24, 3.035, 19.865], [-4.356, 3.026, 19.786]]}, "structure_relaxed_in_r2scan": {"lattice_angstrom": [[0.0, 5.329, 0.0], [-12.307, 0.0, 0.0], [-1.998, 0.925, 35.556]], "species": ["Pt", "Pt", "Pt", "Pt", "Pt", "Pt", "Pt", "Zr", "Pt", "Pt", "Zr", "Zr", "Pt", "Pt", "Pt", "Pt", "Pt", "Pt", "Si", "Si", "Si", "Si", "Si", "Si", "Si", "Si", "C", "C", "C", "C", "C", "C", "C", "C", "Si", "Si", "Si", "Si", "Si", "Si", "Si", "Si", "C", "C", "C", "C", "C", "C", "C", "C", "Si", "Si", "Si", "Si", "Si", "Si", "Si", "Si", "C", "C", "C", "C", "C", "C", "C", "C", "Si", "Si", "Si", "Si", "Si", "Si", "Si", "Si", "C", "C", "C", "C", "C", "C", "C", "C", "Si", "Si", "Si", "Si", "Si", "Si", "Si", "Si", "C", "C", "C", "C", "C", "C", "C", "C", "Si", "Si", "Si", "Si", "Si", "Si", "Si", "Si", "C", "C", "C", "C", "C", "C", "C", "C", "Si", "Si", "Si", "Si", "Si", "Si", "Si", "Si", "C", "C", "C", "C", "C", "C", "C", "C", "Si", "Si", "Si", "Si", "Si", "Si", "Si", "Si", "C", "C", "C", "C", "C", "C", "C", "C", "Si", "Si", "Si", "Si", "Si", "Si", "Si", "Si", "Pt", "Pt", "Pt", "Pt", "Pt", "Pt", "Zr", "Zr", "Zr", "Pt", "Pt", "Pt", "Pt", "Pt", "Pt", "Pt", "Pt", "Pt", "Pt", "Pt", "Pt", "Zr", "Zr", "Zr", "Pt", "Pt", "Pt", "Pt", "Pt", "Pt", "Pt", "Pt", "Pt", "Zr", "Zr", "Zr"], "cartesian_positions_angstrom": [[-4.453, 3.392, -14.37], [-4.448, 0.73, -14.316], [-0.316, 0.758, -14.253], [-8.525, 0.778, -14.223], [-0.309, 3.43, -14.234], [-8.536, 3.462, -14.198], [-2.416, 2.04, -13.01], [-2.434, 4.64, -12.989], [-6.477, 2.097, -12.974], [-10.573, 2.144, -12.884], [-6.391, 4.73, -12.877], [-10.607, 4.874, -12.806], [-4.505, 3.155, -11.356], [-0.182, 3.429, -11.32], [-4.14, 0.578, -11.238], [-8.137, 0.85, -11.206], [-8.79, 3.461, -11.187], [-1.236, 0.782, -10.938], [-6.112, 1.59, -9.993], [-10.716, 4.004, -9.807], [-2.841, 2.131, -9.797], [-1.692, 4.224, -9.685], [-9.61, 1.741, -9.649], [-7.419, 4.538, -9.659], [-5.1, 4.531, -9.646], [-11.909, 1.724, -9.637], [-6.152, 1.781, -7.99], [-10.766, 4.415, -7.918], [-3.059, 1.801, -7.917], [-4.635, 4.457, -7.851], [-9.239, 1.773, -7.819], [-7.711, 4.465, -7.826], [-1.53, 4.436, -7.842], [-12.282, 1.786, -7.802], [-7.682, 2.661, -7.276], [-4.618, 2.664, -7.286], [-3.081, 0.021, -7.273], [-12.297, 5.324, -7.246], [-9.248, 5.323, -7.23], [-6.167, 0.029, -7.21], [-1.532, 2.658, -7.21], [-10.76, 2.666, -7.167], [-9.241, -0.005, -5.341], [-10.763, 2.672, -5.304], [-6.156, 5.345, -5.334], [-7.681, 2.661, -5.367], [-3.076, 5.335, -5.368], [-4.618, 2.663, -5.375], [0.009, -0.007, -5.349], [-1.538, 2.66, -5.331], [-10.769, 4.444, -4.698], [0.001, 1.771, -4.708], [-7.695, 4.439, -4.72], [-9.221, 1.775, -4.713], [-4.612, 4.443, -4.727], [-6.15, 1.786, -4.714], [-1.539, 4.442, -4.72], [-3.081, 1.776, -4.72], [-10.768, 4.441, -2.831], [0.0, 1.776, -2.831], [-7.692, 4.441, -2.831], [-9.23, 1.776, -2.831], [-4.615, 4.441, -2.831], [-6.153, 1.776, -2.831], [-1.538, 4.441, -2.831], [-3.077, 1.776, -2.831], [0.0, 3.553, -2.204], [-1.538, 0.888, -2.204], [-9.23, 3.553, -2.204], [-10.768, 0.888, -2.204], [-6.153, 3.553, -2.204], [-7.692, 0.888, -2.204], [-3.077, 3.553, -2.204], [-4.615, 0.888, -2.204], [0.0, 3.553, -0.317], [-1.538, 0.888, -0.317], [-9.23, 3.553, -0.317], [-10.768, 0.888, -0.317], [-6.153, 3.553, -0.317], [-7.692, 0.888, -0.317], [-3.077, 3.553, -0.317], [-4.615, 0.888, -0.317], [-9.23, 0.0, 0.314], [-10.768, 2.664, 0.314], [-6.153, 5.329, 0.314], [-7.692, 2.664, 0.314], [-3.077, 5.329, 0.314], [-4.615, 2.664, 0.314], [0.0, 0.0, 0.314], [-1.538, 2.664, 0.314], [-9.23, 0.0, 2.206], [-10.768, 2.664, 2.206], [-6.153, 5.329, 2.206], [-7.692, 2.664, 2.206], [-3.077, 5.329, 2.206], [-4.615, 2.664, 2.206], [0.0, 0.0, 2.206], [-1.538, 2.664, 2.206], [0.0, 3.553, 2.831], [-1.538, 0.888, 2.831], [-9.23, 3.553, 2.831], [-10.768, 0.888, 2.831], [-6.153, 3.553, 2.831], [-7.692, 0.888, 2.831], [-3.077, 3.553, 2.831], [-4.615, 0.888, 2.831], [0.0, 3.555, 4.718], [-1.541, 0.887, 4.715], [-9.23, 3.555, 4.713], [-10.766, 0.892, 4.706], [-6.152, 3.557, 4.711], [-7.686, 0.89, 4.713], [-3.073, 3.552, 4.718], [-4.613, 0.891, 4.721], [-10.768, 4.452, 5.344], [-0.002, 1.772, 5.338], [-7.692, 4.441, 5.343], [-9.224, 1.775, 5.338], [-4.61, 4.44, 5.346], [-6.15, 1.786, 5.35], [-1.538, 4.442, 5.358], [-3.074, 1.778, 5.36], [-12.303, 1.768, 7.212], [-9.224, 1.773, 7.213], [-4.612, 4.438, 7.226], [-7.69, 4.441, 7.225], [-10.765, 4.458, 7.225], [-6.151, 1.794, 7.237], [-1.54, 4.442, 7.252], [-3.069, 1.78, 7.254], [-10.767, 2.67, 7.807], [-6.148, 0.01, 7.833], [-7.707, 2.667, 7.876], [-1.511, 2.659, 7.879], [-9.216, 5.332, 7.875], [-0.001, 5.331, 7.887], [-3.09, 5.329, 7.887], [-4.606, 2.672, 7.896], [-10.762, 2.679, 9.646], [-6.15, 0.026, 9.692], [-1.476, 2.648, 9.776], [-7.728, 2.659, 9.784], [-9.198, 5.323, 9.792], [-3.117, 5.324, 9.791], [-4.602, 2.664, 9.811], [-0.002, 5.317, 9.808], [-10.746, 4.407, 10.383], [-6.173, 1.779, 10.404], [-7.622, 4.431, 10.411], [-9.312, 1.779, 10.409], [-12.197, 1.769, 10.432], [-4.691, 4.435, 10.449], [-1.573, 4.417, 10.426], [-3.026, 1.78, 10.432], [-10.581, 1.6, 12.505], [-6.412, 4.425, 12.519], [-2.249, 4.387, 12.666], [-2.416, 1.668, 12.688], [-10.568, 4.334, 12.694], [-6.392, 1.682, 12.709], [-8.47, 3.017, 13.791], [-4.385, 2.994, 13.872], [-0.297, 3.037, 13.837], [-8.495, 0.356, 14.058], [-0.278, 0.394, 14.095], [-4.382, 0.3, 14.119], [-10.528, 1.701, 15.457], [-6.461, 4.344, 15.477], [-10.54, 4.337, 15.506], [-6.441, 1.701, 15.519], [-2.327, 1.698, 15.528], [-2.311, 4.341, 15.533], [-8.502, 3.018, 16.908], [-0.264, 3.023, 16.944], [-4.381, 3.018, 16.919], [-8.498, 0.356, 16.845], [-0.264, 0.362, 16.865], [-4.383, 0.35, 16.859], [-6.443, 1.681, 18.377], [-10.542, 1.691, 18.393], [-2.307, 1.684, 18.391], [-6.445, 4.347, 18.353], [-10.544, 4.363, 18.412], [-2.304, 4.352, 18.415], [-8.504, 0.357, 19.852], [-0.264, 0.362, 19.908], [-4.37, 0.356, 19.803], [-8.514, 3.018, 19.752], [-0.259, 3.023, 19.812], [-4.363, 3.018, 19.752]]}}, {"contact_face": "(100)", "contact_strains_percent": [-2.6, -6.3], "area_angstrom2": 73.8, "formula": "C81Pt52Si91Zr15", "electron_barrier_eV": 1.58, "hole_barrier_eV": 1.33, "interface_energy_J_per_m2": 1.16, "rough_electron_barrier_at_the_opposite_face_eV": 0.88, "k_mesh": [6, 2, 1], "largest_force_eV_per_angstrom": 0.073, "relaxation_settled": true, "thickest_mixed_layer_angstrom": 0.2, "contact_atoms": 67, "contact_atoms_over_3.6_angstrom_from_the_semiconductors": 45, "structure_from_the_learned_potential": {"lattice_angstrom": [[0.0, 5.329, 0.0], [-13.845, -2.664, 0.0], [2.011, -0.96, 39.476]], "species": ["Zr", "Zr", "Zr", "Pt", "Pt", "Zr", "Zr", "Pt", "Pt", "Pt", "Pt", "Pt", "Pt", "Pt", "Pt", "Pt", "Pt", "Pt", "Si", "Si", "Si", "Si", "Si", "Si", "Si", "Si", "Si", "C", "C", "C", "C", "C", "C", "C", "C", "C", "Si", "Si", "Si", "Si", "Si", "Si", "Si", "Si", "Si", "C", "C", "C", "C", "C", "C", "C", "C", "C", "Si", "Si", "Si", "Si", "Si", "Si", "Si", "Si", "Si", "C", "C", "C", "C", "C", "C", "C", "C", "C", "Si", "Si", "Si", "Si", "Si", "Si", "Si", "Si", "Si", "C", "C", "C", "C", "C", "C", "C", "C", "C", "Si", "Si", "Si", "Si", "Si", "Si", "Si", "Si", "Si", "C", "C", "C", "C", "C", "C", "C", "C", "C", "Si", "Si", "Si", "Si", "Si", "Si", "Si", "Si", "Si", "C", "C", "C", "C", "C", "C", "C", "C", "C", "Si", "Si", "Si", "Si", "Si", "Si", "Si", "Si", "Si", "C", "C", "C", "C", "C", "C", "C", "C", "C", "Si", "Si", "Si", "Si", "Si", "Si", "Si", "Si", "Si", "C", "C", "C", "C", "C", "C", "C", "C", "C", "Si", "Si", "Si", "Si", "Si", "Si", "Si", "Si", "Si", "C", "C", "C", "C", "C", "C", "C", "C", "C", "Si", "Si", "Si", "Si", "Si", "Si", "Si", "Si", "Si", "Pt", "Pt", "Pt", "Pt", "Pt", "Pt", "Pt", "Pt", "Pt", "Si", "Zr", "Zr", "Zr", "Zr", "Zr", "Pt", "Pt", "Pt", "Pt", "Pt", "Pt", "Pt", "Pt", "Pt", "Pt", "Pt", "Pt", "Pt", "Pt", "Pt", "Pt", "Pt", "Pt", "Pt", "Pt", "Zr", "Zr", "Zr", "Zr", "Zr", "Pt", "Pt", "Pt", "Pt", "Pt", "Pt", "Pt", "Pt", "Pt", "Pt"], "cartesian_positions_angstrom": [[-12.032, 1.337, -16.094], [-6.433, 1.336, -16.092], [-9.237, -1.145, -15.777], [-3.673, 1.311, -16.165], [-0.947, 3.976, -16.169], [-0.926, 1.321, -15.924], [-3.696, 3.984, -15.92], [-6.438, 3.989, -16.063], [-12.036, -1.34, -16.062], [-9.236, 1.486, -15.957], [-4.816, 2.248, -13.794], [-13.643, 2.253, -13.8], [-2.807, 0.259, -13.736], [-1.805, 2.928, -13.734], [-11.777, 0.006, -13.656], [-6.672, -0.003, -13.654], [-7.68, 2.732, -13.707], [-10.779, 2.742, -13.704], [-1.162, 1.055, -12.299], [-3.454, 3.716, -12.296], [-4.71, 0.492, -12.263], [-13.743, 0.497, -12.267], [-9.224, -1.494, -12.294], [-5.968, 3.594, -12.238], [-12.493, -1.726, -12.24], [-10.389, 0.955, -12.145], [-8.067, 0.945, -12.146], [-3.104, 3.55, -10.43], [-1.511, 0.887, -10.433], [-13.815, 0.874, -10.413], [-4.636, 0.868, -10.41], [-9.228, -1.759, -10.396], [-6.16, 3.543, -10.371], [-12.303, -1.78, -10.372], [-10.757, 0.907, -10.322], [-7.701, 0.906, -10.322], [-1.535, 4.428, -9.828], [-3.077, 1.765, -9.818], [-6.153, 1.772, -9.754], [-12.302, 1.778, -9.751], [-10.767, -0.883, -9.743], [-7.691, -0.882, -9.74], [-4.622, 4.432, -9.728], [-13.841, -0.891, -9.73], [-9.229, 1.801, -9.697], [-1.539, 4.427, -7.918], [-3.083, 1.757, -7.907], [-12.32, 1.77, -7.867], [-6.155, 1.773, -7.872], [-10.771, -0.898, -7.862], [-7.696, -0.899, -7.86], [-4.627, 4.433, -7.859], [-0.001, 1.775, -7.86], [-9.238, 1.785, -7.832], [-3.075, -0.016, -7.249], [-1.551, 2.656, -7.249], [-4.615, 2.652, -7.237], [-0.013, 5.323, -7.236], [-9.234, -0.005, -7.213], [-12.308, -0.003, -7.219], [-6.161, -0.0, -7.222], [-7.691, 2.658, -7.21], [-10.783, 2.66, -7.21], [-12.31, -0.004, -5.337], [-9.233, -0.002, -5.332], [-10.776, 2.662, -5.333], [-6.155, -0.004, -5.34], [-7.692, 2.663, -5.332], [-3.077, 0.004, -5.355], [-4.614, 2.66, -5.35], [-0.006, -0.003, -5.35], [-1.546, 2.667, -5.355], [-0.007, 1.774, -4.721], [-10.772, -0.892, -4.71], [-12.314, 1.773, -4.714], [-7.692, -0.891, -4.71], [-9.233, 1.776, -4.711], [-4.613, 4.438, -4.72], [-6.153, 1.774, -4.714], [-1.542, 4.442, -4.72], [-3.078, 1.778, -4.719], [0.0, 1.776, -2.831], [-10.768, -0.888, -2.831], [-12.307, 1.776, -2.831], [-7.692, -0.888, -2.831], [-9.23, 1.776, -2.831], [-4.615, 4.441, -2.831], [-6.153, 1.776, -2.831], [-1.538, 4.441, -2.831], [-3.077, 1.776, -2.831], [-1.538, 0.888, -2.204], [-12.307, -1.776, -2.204], [0.0, 3.553, -2.204], [-9.23, -1.776, -2.204], [-10.768, 0.888, -2.204], [-6.153, 3.553, -2.204], [-7.692, 0.888, -2.204], [-3.077, 3.553, -2.204], [-4.615, 0.888, -2.204], [-1.538, 0.888, -0.317], [-12.307, -1.776, -0.317], [0.0, 3.553, -0.317], [-9.23, -1.776, -0.317], [-10.768, 0.888, -0.317], [-6.153, 3.553, -0.317], [-7.692, 0.888, -0.317], [-3.077, 3.553, -0.317], [-4.615, 0.888, -0.317], [-12.307, 0.0, 0.314], [-9.23, 0.0, 0.314], [-10.768, 2.664, 0.314], [-6.153, 0.0, 0.314], [-7.692, 2.664, 0.314], [-3.077, 0.0, 0.314], [-4.615, 2.664, 0.314], [0.0, 0.0, 0.314], [-1.538, 2.664, 0.314], [-12.307, 0.0, 2.206], [-9.23, 0.0, 2.206], [-10.768, 2.664, 2.206], [-6.153, 0.0, 2.206], [-7.692, 2.664, 2.206], [-3.077, 0.0, 2.206], [-4.615, 2.664, 2.206], [0.0, 0.0, 2.206], [-1.538, 2.664, 2.206], [-1.538, 0.888, 2.831], [-12.307, -1.776, 2.831], [0.0, 3.553, 2.831], [-9.23, -1.776, 2.831], [-10.768, 0.888, 2.831], [-6.153, 3.553, 2.831], [-7.692, 0.888, 2.831], [-3.077, 3.553, 2.831], [-4.615, 0.888, 2.831], [-1.543, 0.892, 4.723], [-12.31, -1.779, 4.712], [-0.007, 3.553, 4.723], [-9.233, -1.782, 4.71], [-10.768, 0.882, 4.711], [-6.151, 3.556, 4.718], [-7.694, 0.886, 4.712], [-3.082, 3.551, 4.727], [-4.621, 0.893, 4.721], [-0.001, 1.774, 5.346], [-10.769, -0.892, 5.333], [-12.305, 1.774, 5.335], [-7.697, -0.891, 5.338], [-9.232, 1.774, 5.338], [-4.615, 4.447, 5.36], [-6.162, 1.78, 5.347], [-1.546, 4.443, 5.357], [-3.082, 1.772, 5.362], [-10.771, -0.89, 7.212], [-12.309, 1.767, 7.216], [-9.224, 1.78, 7.221], [-13.856, -0.903, 7.23], [-6.147, 1.773, 7.227], [-7.694, -0.889, 7.226], [-4.603, 4.444, 7.258], [-3.08, 1.752, 7.256], [-1.547, 4.429, 7.256], [-12.31, -0.009, 7.836], [-10.767, 2.663, 7.836], [-9.237, 0.004, 7.842], [-13.841, 2.647, 7.863], [-1.545, 2.647, 7.874], [-4.616, 2.662, 7.858], [-7.684, 2.664, 7.85], [-6.158, -0.001, 7.854], [-3.074, -0.011, 7.936], [-12.298, 0.006, 9.716], [-10.747, 2.678, 9.724], [-9.246, 0.025, 9.736], [-1.536, 2.633, 9.766], [-4.62, 2.676, 9.735], [-13.82, 2.64, 9.762], [-6.176, 0.015, 9.739], [-7.68, 2.688, 9.749], [-3.084, -0.018, 9.893], [-13.816, -0.908, 10.359], [-10.774, -0.878, 10.388], [-12.251, 1.769, 10.398], [-7.722, -0.866, 10.396], [-6.145, 1.789, 10.39], [-9.208, 1.798, 10.398], [-3.1, 1.809, 10.441], [-1.497, 4.396, 10.449], [-4.685, 4.426, 10.462], [-13.418, -0.683, 12.656], [-3.494, 2.407, 12.729], [-10.788, -1.255, 12.709], [-8.108, -0.558, 12.716], [-0.894, 4.288, 12.751], [-5.462, -1.104, 12.71], [-11.814, 1.49, 12.724], [-6.195, 1.524, 12.729], [-9.017, 2.047, 12.746], [-1.678, 1.063, 12.972], [-4.338, 0.447, 14.593], [-9.962, 0.377, 14.78], [-12.748, -2.274, 14.804], [-7.286, 3.09, 14.804], [-1.784, 3.012, 15.034], [-7.14, 0.42, 15.168], [-12.765, 0.399, 15.167], [-4.522, 3.107, 15.198], [-10.005, 3.036, 15.2], [-1.67, 0.342, 15.258], [-0.282, 4.361, 17.191], [-11.376, -0.944, 17.148], [-5.852, -0.921, 17.199], [-3.101, 1.7, 17.169], [-8.59, 1.723, 17.163], [-3.1, 4.367, 17.2], [-0.285, 1.706, 17.17], [-8.601, -0.931, 17.146], [-5.838, 1.732, 17.194], [-11.366, 1.716, 17.173], [-1.696, 0.375, 19.257], [-12.749, 0.373, 19.26], [-7.237, 0.395, 19.315], [-4.463, 3.051, 19.291], [-9.973, 3.061, 19.264], [-1.684, 3.035, 19.21], [-12.754, -2.291, 19.223], [-7.218, 3.06, 19.211], [-4.487, 0.39, 19.272], [-9.983, 0.395, 19.237], [-0.304, 4.367, 21.325], [-11.364, -0.967, 21.329], [-5.861, -0.943, 21.421], [-3.066, 1.71, 21.338], [-8.593, 1.748, 21.393], [-3.074, 4.362, 21.337], [-0.295, 1.703, 21.325], [-8.587, -0.94, 21.42], [-5.865, 1.745, 21.403], [-11.376, 1.712, 21.331]]}, "structure_relaxed_in_r2scan": {"lattice_angstrom": [[0.0, 5.329, 0.0], [-13.845, -2.664, 0.0], [2.026, -0.924, 39.5]], "species": ["Zr", "Zr", "Zr", "Pt", "Pt", "Zr", "Zr", "Pt", "Pt", "Pt", "Pt", "Pt", "Pt", "Pt", "Pt", "Pt", "Pt", "Pt", "Si", "Si", "Si", "Si", "Si", "Si", "Si", "Si", "Si", "C", "C", "C", "C", "C", "C", "C", "C", "C", "Si", "Si", "Si", "Si", "Si", "Si", "Si", "Si", "Si", "C", "C", "C", "C", "C", "C", "C", "C", "C", "Si", "Si", "Si", "Si", "Si", "Si", "Si", "Si", "Si", "C", "C", "C", "C", "C", "C", "C", "C", "C", "Si", "Si", "Si", "Si", "Si", "Si", "Si", "Si", "Si", "C", "C", "C", "C", "C", "C", "C", "C", "C", "Si", "Si", "Si", "Si", "Si", "Si", "Si", "Si", "Si", "C", "C", "C", "C", "C", "C", "C", "C", "C", "Si", "Si", "Si", "Si", "Si", "Si", "Si", "Si", "Si", "C", "C", "C", "C", "C", "C", "C", "C", "C", "Si", "Si", "Si", "Si", "Si", "Si", "Si", "Si", "Si", "C", "C", "C", "C", "C", "C", "C", "C", "C", "Si", "Si", "Si", "Si", "Si", "Si", "Si", "Si", "Si", "C", "C", "C", "C", "C", "C", "C", "C", "C", "Si", "Si", "Si", "Si", "Si", "Si", "Si", "Si", "Si", "C", "C", "C", "C", "C", "C", "C", "C", "C", "Si", "Si", "Si", "Si", "Si", "Si", "Si", "Si", "Si", "Pt", "Pt", "Pt", "Pt", "Pt", "Pt", "Pt", "Pt", "Pt", "Si", "Zr", "Zr", "Zr", "Zr", "Zr", "Pt", "Pt", "Pt", "Pt", "Pt", "Pt", "Pt", "Pt", "Pt", "Pt", "Pt", "Pt", "Pt", "Pt", "Pt", "Pt", "Pt", "Pt", "Pt", "Pt", "Zr", "Zr", "Zr", "Zr", "Zr", "Pt", "Pt", "Pt", "Pt", "Pt", "Pt", "Pt", "Pt", "Pt", "Pt"], "cartesian_positions_angstrom": [[-12.052, 1.28, -16.061], [-6.408, 1.281, -16.06], [-9.235, -1.205, -15.783], [-3.673, 1.29, -16.166], [-0.942, 3.953, -16.167], [-0.936, 1.302, -15.928], [-3.682, 3.968, -15.927], [-6.43, 3.944, -16.056], [-12.035, -1.386, -16.06], [-9.232, 1.43, -15.922], [-4.825, 2.258, -13.789], [-13.637, 2.258, -13.788], [-2.821, 0.256, -13.705], [-1.795, 2.92, -13.706], [-11.67, -0.024, -13.67], [-6.79, -0.023, -13.667], [-7.599, 2.719, -13.717], [-10.863, 2.717, -13.72], [-1.152, 1.062, -12.31], [-3.464, 3.726, -12.31], [-4.738, 0.488, -12.279], [-13.724, 0.488, -12.28], [-9.231, -1.623, -12.312], [-5.917, 3.633, -12.223], [-12.544, -1.696, -12.223], [-10.376, 0.993, -12.122], [-8.084, 0.995, -12.122], [-3.11, 3.557, -10.439], [-1.505, 0.893, -10.439], [-13.818, 0.869, -10.417], [-4.643, 0.869, -10.416], [-9.231, -1.751, -10.396], [-6.165, 3.548, -10.365], [-12.296, -1.781, -10.364], [-10.756, 0.918, -10.307], [-7.705, 0.917, -10.307], [-1.536, 4.434, -9.842], [-3.08, 1.769, -9.842], [-6.153, 1.778, -9.752], [-12.308, 1.778, -9.751], [-10.767, -0.877, -9.745], [-7.694, -0.878, -9.745], [-4.623, 4.436, -9.731], [-13.838, -0.893, -9.731], [-9.23, 1.813, -9.681], [-1.54, 4.438, -7.925], [-3.076, 1.774, -7.924], [-12.313, 1.779, -7.865], [-6.148, 1.779, -7.866], [-10.769, -0.885, -7.862], [-7.692, -0.886, -7.861], [-4.616, 4.441, -7.861], [0.0, 1.777, -7.86], [-9.231, 1.796, -7.821], [-3.069, 0.003, -7.262], [-1.546, 2.668, -7.262], [-4.605, 2.66, -7.244], [-0.011, 5.325, -7.244], [-9.23, 0.004, -7.222], [-12.309, 0.004, -7.228], [-6.152, 0.004, -7.229], [-7.682, 2.672, -7.215], [-10.779, 2.672, -7.215], [-12.308, 0.0, -5.342], [-9.23, -0.001, -5.337], [-10.774, 2.666, -5.333], [-6.153, 0.0, -5.342], [-7.686, 2.667, -5.333], [-3.073, 0.002, -5.361], [-4.61, 2.662, -5.351], [-0.006, -0.003, -5.35], [-1.543, 2.666, -5.361], [-0.005, 1.776, -4.722], [-10.771, -0.887, -4.71], [-12.312, 1.776, -4.713], [-7.69, -0.887, -4.71], [-9.23, 1.778, -4.712], [-4.611, 4.44, -4.722], [-6.149, 1.776, -4.713], [-1.541, 4.44, -4.721], [-3.075, 1.775, -4.721], [0.0, 1.776, -2.831], [-10.768, -0.888, -2.831], [-12.307, 1.776, -2.831], [-7.692, -0.888, -2.831], [-9.23, 1.776, -2.831], [-4.615, 4.441, -2.831], [-6.153, 1.776, -2.831], [-1.538, 4.441, -2.831], [-3.077, 1.776, -2.831], [-1.538, 0.888, -2.204], [-12.307, -1.776, -2.204], [0.0, 3.553, -2.204], [-9.23, -1.776, -2.204], [-10.768, 0.888, -2.204], [-6.153, 3.553, -2.204], [-7.692, 0.888, -2.204], [-3.077, 3.553, -2.204], [-4.615, 0.888, -2.204], [-1.538, 0.888, -0.317], [-12.307, -1.776, -0.317], [0.0, 3.553, -0.317], [-9.23, -1.776, -0.317], [-10.768, 0.888, -0.317], [-6.153, 3.553, -0.317], [-7.692, 0.888, -0.317], [-3.077, 3.553, -0.317], [-4.615, 0.888, -0.317], [-12.307, 0.0, 0.314], [-9.23, 0.0, 0.314], [-10.768, 2.664, 0.314], [-6.153, 0.0, 0.314], [-7.692, 2.664, 0.314], [-3.077, 0.0, 0.314], [-4.615, 2.664, 0.314], [0.0, 0.0, 0.314], [-1.538, 2.664, 0.314], [-12.307, 0.0, 2.206], [-9.23, 0.0, 2.206], [-10.768, 2.664, 2.206], [-6.153, 0.0, 2.206], [-7.692, 2.664, 2.206], [-3.077, 0.0, 2.206], [-4.615, 2.664, 2.206], [0.0, 0.0, 2.206], [-1.538, 2.664, 2.206], [-1.538, 0.888, 2.831], [-12.307, -1.776, 2.831], [0.0, 3.553, 2.831], [-9.23, -1.776, 2.831], [-10.768, 0.888, 2.831], [-6.153, 3.553, 2.831], [-7.692, 0.888, 2.831], [-3.077, 3.553, 2.831], [-4.615, 0.888, 2.831], [-1.544, 0.885, 4.722], [-12.312, -1.774, 4.711], [-0.008, 3.553, 4.721], [-9.231, -1.774, 4.708], [-10.771, 0.891, 4.709], [-6.152, 3.556, 4.716], [-7.692, 0.891, 4.709], [-3.079, 3.549, 4.727], [-4.615, 0.887, 4.718], [-0.007, 1.775, 5.349], [-10.772, -0.886, 5.333], [-12.311, 1.779, 5.338], [-7.694, -0.885, 5.337], [-9.231, 1.779, 5.333], [-4.614, 4.443, 5.356], [-6.154, 1.778, 5.341], [-1.546, 4.441, 5.365], [-3.08, 1.77, 5.362], [-10.774, -0.883, 7.21], [-12.308, 1.781, 7.216], [-9.231, 1.783, 7.209], [-13.853, -0.891, 7.235], [-6.16, 1.779, 7.221], [-7.702, -0.88, 7.216], [-4.618, 4.445, 7.248], [-3.086, 1.766, 7.258], [-1.55, 4.442, 7.266], [-12.309, 0.007, 7.844], [-10.766, 2.67, 7.84], [-9.243, 0.011, 7.843], [-13.84, 2.659, 7.878], [-1.548, 2.657, 7.884], [-4.627, 2.668, 7.869], [-7.696, 2.674, 7.844], [-6.166, 0.003, 7.858], [-3.091, -0.007, 7.932], [-12.304, 0.008, 9.724], [-10.748, 2.673, 9.721], [-9.26, 0.022, 9.731], [-1.547, 2.642, 9.776], [-4.643, 2.67, 9.756], [-13.818, 2.652, 9.775], [-6.19, 0.005, 9.744], [-7.693, 2.683, 9.731], [-3.098, -0.018, 9.885], [-13.824, -0.894, 10.373], [-10.784, -0.886, 10.384], [-12.251, 1.768, 10.403], [-7.74, -0.876, 10.37], [-6.175, 1.782, 10.382], [-9.215, 1.791, 10.382], [-3.107, 1.799, 10.425], [-1.504, 4.409, 10.456], [-4.695, 4.423, 10.49], [-13.455, -0.677, 12.686], [-3.529, 2.398, 12.707], [-10.791, -1.235, 12.708], [-8.131, -0.618, 12.683], [-0.841, 4.321, 12.741], [-5.477, -1.076, 12.793], [-11.762, 1.506, 12.738], [-6.273, 1.51, 12.715], [-9.029, 2.014, 12.728], [-1.716, 1.059, 12.93], [-4.314, 0.488, 14.603], [-9.946, 0.358, 14.859], [-12.726, -2.284, 14.851], [-7.253, 3.019, 14.85], [-1.746, 3.048, 14.98], [-7.113, 0.35, 15.158], [-12.73, 0.386, 15.172], [-4.481, 3.132, 15.21], [-9.98, 3.026, 15.195], [-1.655, 0.369, 15.245], [-0.264, 4.37, 17.181], [-11.35, -0.955, 17.164], [-5.826, -0.948, 17.224], [-3.081, 1.715, 17.172], [-8.567, 1.696, 17.155], [-3.07, 4.385, 17.203], [-0.268, 1.711, 17.173], [-8.577, -0.959, 17.157], [-5.817, 1.705, 17.166], [-11.344, 1.706, 17.18], [-1.675, 0.383, 19.271], [-12.729, 0.378, 19.274], [-7.217, 0.373, 19.326], [-4.45, 3.044, 19.304], [-9.947, 3.046, 19.284], [-1.668, 3.042, 19.225], [-12.737, -2.286, 19.242], [-7.194, 3.036, 19.237], [-4.461, 0.386, 19.289], [-9.96, 0.38, 19.264], [-0.284, 4.373, 21.348], [-11.351, -0.973, 21.355], [-5.85, -0.948, 21.458], [-3.05, 1.71, 21.359], [-8.573, 1.726, 21.412], [-3.054, 4.357, 21.36], [-0.279, 1.709, 21.35], [-8.562, -0.95, 21.456], [-5.845, 1.728, 21.42], [-11.356, 1.708, 21.353]]}}], "notes_on_the_results": {"notes": ["the search could add or remove atoms at the chemical potentials given, as if from a reservoir, and the interface energy includes what that gained; had the two crystals been their only source, with pure elements left over, the same cells would give 2.21 J/m², or less if those elements reacted in turn"]}, "run_times": ["structure search with the learned potential PET-MAD, 3 runs (79 to 239 atoms): 550 to 1,361 s each on 16 vCPUs (AMD EPYC, Intel Xeon).", "r²SCAN relaxation in our DFT code, 2 runs (190 to 239 atoms): 409 to 620 s each on 16 vCPUs (AMD EPYC).", "r²SCAN single point in our DFT code (190 atoms): 628 s on 16 vCPUs (AMD EPYC).", "r²SCAN single point in our DFT code (239 atoms): 318 s on 16 vCPUs (Intel Xeon)."]}